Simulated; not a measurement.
{"material": "AlN with Zn on 16.7% of the cation sites and Si on 16.7% of the cation sites, as a (0001) film at +3% biaxial strain", "wanted": "its permittivity, stiffness and piezoelectric constants", "series": ["AlN with 8 X on cation sites and 8 Si on cation sites, in a cell of 48 formula units, as a film at +3% strain: the element X changes", "AlN with 8 Zn on cation sites and 8 X on cation sites, in a cell of 48 formula units, as a film at +3% strain: the element X changes", "AlN with n Zn on cation sites and n Si on cation sites, in a cell of 48 formula units, as a film at +3% strain: the number n changes", "AlN with 8 Zn on cation sites and 8 Si on cation sites, in a cell of 48 formula units, as a film: the strain changes"], "method": "Plane-wave PAW DFT in our DFT code, at 0 K, in a neutral periodic cell of 48 formula units, Al32Zn8Si8N48, with a smooth cutoff centred at 570 eV (510 in HSE06). Structures were searched with the learned potential PET-MAD, and relaxed on the forces of r²SCAN+rVV10. The cations are in one fixed quasi-random arrangement. The film is a bulk cell with no surfaces, whose plane is held at this strain from the same composition's stress-free wurtzite phase (positive is tensile). Its height is free. Values in r²SCAN, PBEsol and LDA are each relaxed again in that functional, on its own lattice. Gaps are between the last filled and the first empty level on four k-points that include Γ, after a search for lower electronic states, and HSE06's are on the r²SCAN+rVV10 structures. Optical permittivities and Born charges are by perturbation theory, on k-points that our DFT code refines. The ions' harmonic response, the stiffness and the Berry phases are by finite differences on the k-point (¼, ¼, ¼).", "definitions": "Permittivities are relative and at fixed strain, stiffnesses are at fixed field, and piezoelectric constants are the proper ones. All are those of one domain, with no part from moving walls, hopping defects or a change of phase. Axis 3 is c, from a cation to the anion that it bonds along c, and the tensors are averaged about it. d33f = e33/C33 and e31f = e31 − e33·C13/C33 are a clamped film's, kt² = e33²/(e33² + ε₀·ε33·C33), and the sound speed is the longitudinal one at open circuit. Stiffnesses are the slopes of the stress in the strained state, and C13 is that of σ3. The effective polar frequency is that at which one vibration with all the Born charges' strength would give the ions' part of the permittivity. The shifts are means along axis 3, for a field or a strain along it, and linearity is tested only there. Coordinations are Hoppe's effective ones.", "known_errors": ["Mean errors of r²SCAN+rVV10 against measurements at room temperature, with marks that were set beforehand: undoped wurtzites' stiffness, 5% on 15 values (mark 10%); undoped wurtzites' piezoelectric constants, 17% on 6 values (mark 20%); undoped wurtzites' static permittivity, 8% on 5 values (mark 15%); AlScN's stiffness, 5% on 14 values (mark 10%) and 8% on 6 changes with doping (mark 50%); AlScN's piezoelectric constants e, 10% on 11 values (mark 20%) and 22% on 2 changes with doping (mark 50%); AlScN's piezoelectric constants d, 13% on 7 values (mark 30%); d33 in wurtzite alloys other than AlScN, 57% on 4 values (mark 30%), which misses; their gain in d33, 37% on 6 changes with doping (mark 50%); AlN alloys' coupling, 36% on 7 values (mark 30%) and 65% on 2 changes with doping (mark 50%), which misses; AlN alloys' sound speed, 6% on 5 values (mark 7%) and 20% on 3 changes with doping (mark 50%); AlN alloys' static permittivity, 19% on 8 values (mark 20%); wurtzites' optical permittivity, 12% on 11 values (mark 10%) and 37% on 5 changes with doping (mark 50%), which misses.", "For AlN and its alloys alone, the sizes were off by these amounts: static permittivity −35 to +15% (9 values); constants e −13 to +24% (14 values); constants d −22 to +28% (9 values); coupling −4 to +94% (7 values); stiffness −16 to +14% (19 values); optical permittivity −6 to −3% (3 values).", "Most alloys' measured values are films' or resonators', and laboratories differ by up to about half, so that error may not all be the method's. Strained films, GaN's piezoelectric constants and hosts other than AlN, GaN and ZnO weren't checked against measurements.", "Against denser k-meshes, in three alloys, the semilocal permittivities, stiffnesses and e33 moved by 0.2% at most, and the shears' e by under 2%.", "In 8 polar cells VASP, along our DFT code's patterns of shifts, differed on average by 12.6% in the ions' part of ε33, 1.2% in e33 and 0.3% in C33.", "In 12 nitride alloys, the standard deviation between two or three quasi-random arrangements was 0 to 8% in e33, 1 to 12% in d33f and 0 to 5% in ε33."], "phases": {"wurtzite": {"static_permittivity_33": {"r²SCAN+rVV10": 10.2, "r²SCAN": 10.23, "PBEsol": 11.01, "LDA": 10.68}, "static_permittivity_11": {"r²SCAN+rVV10": 9.37, "r²SCAN": 9.46, "PBEsol": 9.96, "LDA": 9.65}, "optical_permittivity_33": {"r²SCAN+rVV10": 4.67, "r²SCAN": 4.65, "PBEsol": 5.12, "LDA": 5.0}, "optical_permittivity_11": {"r²SCAN+rVV10": 4.57, "r²SCAN": 4.55, "PBEsol": 4.97, "LDA": 4.86}, "e33_C_per_m2": {"r²SCAN+rVV10": 1.76, "r²SCAN": 1.7, "PBEsol": 1.86, "LDA": 1.93}, "e31_C_per_m2": {"r²SCAN+rVV10": -0.31, "r²SCAN": -0.27, "PBEsol": -0.35, "LDA": -0.38}, "e15_C_per_m2": {"r²SCAN+rVV10": -0.11, "r²SCAN": -0.09, "PBEsol": -0.15, "LDA": -0.17}, "d33f_pm_per_V": {"r²SCAN+rVV10": 5.65, "r²SCAN": 5.46, "PBEsol": 6.54, "LDA": 6.43}, "e31f_C_per_m2": {"r²SCAN+rVV10": -0.88, "r²SCAN": -0.81, "PBEsol": -1.0, "LDA": -1.06}, "thickness_coupling_kt2_percent": {"r²SCAN+rVV10": 9.9, "r²SCAN": 9.3, "PBEsol": 11.1, "LDA": 11.6}, "C33_GPa": {"r²SCAN+rVV10": 311, "r²SCAN": 311, "PBEsol": 285, "LDA": 300}, "C11_GPa": {"r²SCAN+rVV10": 329, "r²SCAN": 327, "PBEsol": 308, "LDA": 325}, "C12_GPa": {"r²SCAN+rVV10": 93, "r²SCAN": 90, "PBEsol": 91, "LDA": 98}, "C13_GPa": {"r²SCAN+rVV10": 101, "r²SCAN": 98, "PBEsol": 100, "LDA": 106}, "C44_GPa": {"r²SCAN+rVV10": 117, "r²SCAN": 118, "PBEsol": 108, "LDA": 113}, "sound_speed_along_c_km_per_s": {"r²SCAN+rVV10": 9.72, "r²SCAN": 9.71, "PBEsol": 9.4, "LDA": 9.55}, "gap_eV": {"r²SCAN+rVV10": 2.93, "r²SCAN": 2.94, "PBEsol": 2.38, "LDA": 2.61, "HSE06": 3.79}, "lattice_constants_A": {"r²SCAN+rVV10": [3.191, 4.911], "r²SCAN": [3.196, 4.92], "PBEsol": [3.198, 4.914], "LDA": [3.172, 4.875]}, "what_explains_them_in_r²SCAN+rVV10": {"c_over_a": 1.539, "mean_u": 0.387, "least_and_most_buckling_of_a_column_A": [0.44, 0.67], "volume_per_cation_site_A3": 21.65, "density_g_per_cm3": 3.648, "by_element": {"Al": {"coordination": 3.9, "bond_A": 1.908, "bader_charge_e": 2.5, "born_charge_11_33_e": [2.6, 2.77], "shift_against_N_pm_per_MV_per_cm": 0.25, "shift_against_N_pm_per_percent_of_strain": 1.15}, "Zn": {"coordination": 3.8, "bond_A": 2.04, "bader_charge_e": 1.11, "born_charge_11_33_e": [1.87, 1.97], "shift_against_N_pm_per_MV_per_cm": 0.29, "shift_against_N_pm_per_percent_of_strain": 1.29}, "Si": {"coordination": 3.9, "bond_A": 1.786, "bader_charge_e": 3.13, "born_charge_11_33_e": [3.13, 3.2], "shift_against_N_pm_per_MV_per_cm": 0.18, "shift_against_N_pm_per_percent_of_strain": 0.66}, "N": {"coordination": 3.7, "bond_A": 1.891, "bader_charge_e": -2.37, "born_charge_11_33_e": [-2.57, -2.71]}}, "mean_stress_in_the_plane_GPa": 12.3, "effective_polar_frequency_11_33_per_cm": [579, 569], "ions'_part_of_the_permittivity_33": {"linear": 5.53, "between fields of ±1 MV/cm": 5.53}, "with_the_ions_clamped": {"e33_C_per_m2": -0.41, "C33_GPa": 437}, "ions'_part_of_e33_C_per_m2": {"linear": 2.17, "between strains of ±0.5%": 2.17}}}}, "changes": {"from": "AlN with Zn on 16.7% of the cation sites and Si on 16.7% of the cation sites, as a (0001) film at 0% biaxial strain", "the wurtzite phase's static permittivity along c": {"r²SCAN+rVV10": 0.52, "r²SCAN": 0.5, "PBEsol": 0.65, "LDA": 0.63, "methods_agree_on_the_sign": "yes"}, "the wurtzite phase's e33, in C/m²": {"r²SCAN+rVV10": 0.57, "r²SCAN": 0.56, "PBEsol": 0.6, "LDA": 0.6, "methods_agree_on_the_sign": "yes"}, "the wurtzite phase's d33 with its plane clamped, in pm/V": {"r²SCAN+rVV10": 2.58, "r²SCAN": 2.51, "PBEsol": 3.05, "LDA": 2.96, "methods_agree_on_the_sign": "yes"}, "the wurtzite phase's thickness coupling kt², in %": {"r²SCAN+rVV10": 5.8, "r²SCAN": 5.5, "PBEsol": 6.5, "LDA": 6.7, "methods_agree_on_the_sign": "yes"}, "the wurtzite phase's C33, in GPa": {"r²SCAN+rVV10": -78, "r²SCAN": -76, "PBEsol": -77, "LDA": -83, "methods_agree_on_the_sign": "yes"}}, "r²SCAN+rVV10_structure_of_the_wurtzite_phase": {"cell_A": [[9.573, 0.0, 0.0], [0.0, 11.054, 0.0], [0.0, 0.0, 9.823]], "fractional_positions": {"Al": "0.9987 0.9943 0.9995; 0.1689 0.2483 0.0002; 0.0031 0.1652 0.2495; 0.0009 0.9973 0.5012; 0.1699 0.2489 0.5041; 0.0012 0.1658 0.7496; 0.1637 0.4162 0.7451; 0.9943 0.6660 0.2465; 0.1689 0.9176 0.2488; 0.0047 0.5010 0.5017; 0.9986 0.6661 0.7485; 0.1663 0.9130 0.7497; 0.3306 0.1640 0.2473; 0.4966 0.4198 0.2474; 0.4966 0.2488 0.5025; 0.3308 0.5023 0.0007; 0.4987 0.7469 0.9957; 0.5021 0.9230 0.2522; 0.5035 0.7551 0.5015; 0.5013 0.9151 0.7535; 0.8357 0.2526 0.9967; 0.6658 0.1691 0.2496; 0.6659 0.0023 0.5004; 0.8346 0.2467 0.5013; 0.6631 0.1695 0.7504; 0.8356 0.4176 0.7462; 0.6678 0.4999 0.9972; 0.8289 0.9197 0.2531; 0.6641 0.5007 0.5021; 0.8337 0.7540 0.5008; 0.6680 0.6662 0.7503; 0.8332 0.9195 0.7507", "Zn": "0.1686 0.4111 0.2503; 0.3397 0.9993 0.9956; 0.3372 0.0016 0.5055; 0.3368 0.1639 0.7507; 0.5019 0.4144 0.7490; 0.3365 0.6704 0.7452; 0.6661 0.0014 0.9986; 0.8232 0.7547 0.9967", "Si": "0.0019 0.4993 0.0000; 0.1704 0.7434 0.9992; 0.1578 0.7500 0.5001; 0.4994 0.2563 0.0042; 0.3344 0.6624 0.2498; 0.3282 0.4962 0.5052; 0.8343 0.4181 0.2501; 0.6682 0.6653 0.2557", "N": "0.9989 0.9965 0.1947; 0.1642 0.2413 0.1897; 0.0009 0.1658 0.4421; 0.1737 0.4233 0.4529; 0.0026 0.0006 0.6926; 0.1552 0.2553 0.6937; 0.0007 0.1651 0.9455; 0.1568 0.4222 0.9480; 0.9800 0.5014 0.1826; 0.1760 0.7397 0.1863; 0.0072 0.6670 0.4397; 0.1534 0.8958 0.4376; 0.9984 0.5020 0.6916; 0.1536 0.7504 0.6756; 0.0207 0.6533 0.9484; 0.1526 0.8915 0.9450; 0.3332 0.9964 0.2049; 0.5021 0.2554 0.1888; 0.3329 0.1784 0.4369; 0.4880 0.4287 0.4417; 0.3315 0.9860 0.7063; 0.5093 0.2474 0.6857; 0.3453 0.1860 0.9591; 0.4984 0.4142 0.9643; 0.3405 0.5144 0.1937; 0.5008 0.7344 0.2022; 0.3200 0.6628 0.4356; 0.5120 0.9107 0.4395; 0.3238 0.4977 0.6795; 0.5130 0.7513 0.6866; 0.3239 0.6683 0.9537; 0.5034 0.9031 0.9428; 0.6680 0.0050 0.2057; 0.8332 0.2654 0.1940; 0.6676 0.1728 0.4404; 0.8371 0.4194 0.4302; 0.6683 0.0034 0.6937; 0.8346 0.2518 0.6945; 0.6582 0.1919 0.9464; 0.8464 0.4250 0.9440; 0.6771 0.5043 0.2007; 0.8198 0.7451 0.2095; 0.6667 0.6639 0.4342; 0.8341 0.9175 0.4464; 0.6805 0.5048 0.6883; 0.8351 0.7494 0.6930; 0.6546 0.6568 0.9416; 0.8411 0.9214 0.9378"}}, "run_times": ["one phase's search with PET-MAD, and its r²SCAN+rVV10 relaxations in our DFT code (96 atoms): 139 s on 4 vCPUs (AMD EPYC).", "one phase's search with PET-MAD, and its r²SCAN+rVV10 relaxations in our DFT code (96 atoms): 171 s on 8 vCPUs (AMD EPYC).", "one phase's r²SCAN+rVV10 relaxations in our DFT code as a clamped film, with starts and steps from PET-MAD (96 atoms): 107 s on 8 vCPUs (Intel Xeon).", "r²SCAN+rVV10 relaxations and responses to fields and strains, for 1 phase, in our DFT code (96 atoms): 672 s on 16 vCPUs (AMD EPYC).", "the phases relaxed again in r²SCAN, in our DFT code, with steps from PET-MAD (96 atoms): 197 s on 8 vCPUs (Intel Xeon).", "r²SCAN relaxations and responses to fields and strains, for 1 phase, in our DFT code (96 atoms): 522 s on 16 vCPUs (AMD EPYC).", "the phases relaxed again in PBEsol, in our DFT code, with steps from PET-MAD (96 atoms): 143 s on 8 vCPUs (Intel Xeon).", "PBEsol relaxations and responses to fields and strains, for 1 phase, in our DFT code (96 atoms): 931 s on 16 vCPUs (Intel Xeon).", "the phases relaxed again in LDA, in our DFT code, with steps from PET-MAD (96 atoms): 65 s on 8 vCPUs (Intel Xeon).", "LDA relaxations and responses to fields and strains, for 1 phase, in our DFT code (96 atoms): 365 s on 16 vCPUs (AMD EPYC).", "HSE06 single points in our DFT code, with a search for lower electronic states (96 atoms): 199 s on 16 vCPUs (Intel Xeon)."]}